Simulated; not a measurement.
{"formula": "NiRh5", "space_group": "Pmmm", "property": "relaxed structure and formation energy", "method": {"name": "r²SCAN", "program": "dft", "known_error": "On magnetic metals in our tests, it missed measured formation enthalpies by 0.08 eV per atom and volumes by 2% on average. Its competing phases and elements may have used any of our builds. Put on one zero, their energies agreed within 0.13 meV per atom in nine of ten, but about one magnetic run in fifty ended in another state."}, "notes": ["A learned potential took the relaxation's first steps, and DFT finished it. No distortion of lower symmetry was looked for, except any that an order of spins or orbitals brings, so the crystal may be unstable against one.", "The hull is built from a list of measured and predicted phases of these elements, in the same method. Most of those were relaxed by a learned potential and then loosely by DFT, which in a few left the potential's cell as it was.", "In our tests the cohesive energies of 22 transition metals missed by 0.4 eV per atom on average, and a compound carries its elements' errors in proportion.", "The states at the Fermi level are averaged over about 0.1 eV.", "A label such as Rh1 counts that element's sites, in the structure's order.", "The formation energy is relative to ferromagnetic fcc Ni and fcc Rh.", "r²SCAN can give a metal moments that are too large, or that the real one lacks, and can choose the wrong order."], "structure": {"cell": {"a": 2.672, "b": 3.757, "c": 7.953}, "sites": [["Ni", "1a", 0, 0, 0], ["Rh", "1h", 0.5, 0.5, 0.5], ["Rh", "2q", 0, 0, 0.3276], ["Rh", "2t", 0.5, 0.5, 0.1606]], "relaxed_in": "r²SCAN", "before_relaxation": {"source": "a calculated one from the Alexandria database", "space_group": "Pmmm", "cell": {"a": 2.712, "b": 3.778, "c": 8.061}, "sites": [["Ni", "1a", 0, 0, 0], ["Rh", "1h", 0.5, 0.5, 0.5], ["Rh", "2q", 0, 0, 0.3286], ["Rh", "2t", 0.5, 0.5, 0.1606]]}}, "values": {"formation_energy_eV_per_atom": 0.024, "energy_above_hull_meV_per_atom": 25, "cohesive_energy_eV_per_atom": 5.29, "band_gap_eV": 0.0, "states_at_fermi_level_per_eV_per_atom": 1.24, "unenhanced_sommerfeld_coefficient_mJ_per_K2_per_mol_of_atoms": 2.92, "density_g_per_cm3": 11.92, "volume_Å3_per_atom": 13.31, "magnetic_order": "antiferromagnetic", "kind_of_order_is_decided_in_this_method": true, "net_moment_μB_per_formula_unit": 0.0, "dimensions_of_bonding": 3, "is_polar": false, "nearest_neighbours_Å": {"Rh–Rh": 2.55, "Ni–Rh": 2.61}, "neighbours": {"Ni": "10 Rh (2 at 2.61 and 8 at 2.64 Å) and 2 Ni at 2.67 Å [cuboctahedron]", "Rh1": "12 Rh (2 at 2.67, 8 at 2.68 and 2 at 2.70 Å) [cuboctahedron]", "Rh2": "1 Ni at 2.61 Å and 11 Rh at 2.66 to 2.74 Å [cuboctahedron]", "Rh3": "8 Rh at 2.55 to 2.70 Å and 4 Ni at 2.64 Å [cuboctahedron]"}, "lowest_mixture_of_other_formulas": [{"formula": "Rh", "share_of_atoms": 0.792}, {"formula": "Ni4Rh", "space_group": "I4/m", "share_of_atoms": 0.208, "formation_energy_eV_per_atom": -0.002, "structure_is_from": "Alexandria"}], "energy_above_that_mixture_meV_per_atom": 25}, "notes_on_the_results": {"notes": ["Another structure of this formula, one from Alexandria in space group P4/mmm, lies 1 meV per atom above the crystal, which counts as a tie, and has nearly the same volume."]}, "run_times": {"relaxation_and_ground_state": ["The learned potential PET-OMat, first guess at the structure, which DFT may not use (6 atoms): 8 s on 4 vCPUs (AMD EPYC).", "r²SCAN single point, 20 runs: from 11 s (6 atoms, 420 k-points, light settings) to 79 s (12 atoms, 240 k-points, spin-polarised, light settings) on 4 vCPUs (Intel Xeon), summing to 12 min.", "r²SCAN single point, 8 runs (spin-polarised): from 9 s (12 atoms, 224 k-points, light settings) to 62 s (24 atoms, 128 k-points, light settings) on 16 vCPUs (Intel Xeon), summing to 3.0 min.", "r²SCAN relaxation, 3 runs (spin-polarised): from 11 s (6 atoms, 1,120 k-points, 4 steps) to 49 s (12 atoms, 560 k-points, 4 steps) on 16 vCPUs, summing to 78 s.", "r²SCAN single point with band energies (12 atoms, 560 k-points, bands at 264 k-points, spin-polarised): 55 s on 16 vCPUs (Intel Xeon).", "Together these used 2.2 vCPU-hours."]}}